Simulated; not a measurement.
{"formula": "LaGaSe2", "space_group": "Cm", "property": "second-order optical susceptibility", "method": {"name": "r²SCAN perturbation theory to third order, for the electrons at low frequency with the ions held, on the structure from r²SCAN+rVV10", "program": "The DFT code, with our own scripts for the figures over directions", "known_error": "In our tests on CdTe, ZnGeP₂, GaAs and ZnO, whose gaps in r²SCAN are under 1.5 eV, the largest entries were 1.2, 1.2, 1.35 and 3.2 times those measured with infrared light (ZnO's by Zu et al., arXiv:2304.14532), and a smaller entry was far rougher."}, "notes": ["The response has local fields but no excitons, and keeps r²SCAN's own gap, which is about 0.8 eV on its k-mesh, though a mesh can miss the band edges.", "d is half of χ⁽²⁾, in Voigt's notation with x along a, y along b and z normal to both. Symmetry, and Kleinman's at low frequency, gives the entries that aren't listed, and all change sign in the inverted crystal.", "A powder's d is Kurtz and Perry's root mean square over orientations, which ignores phase matching. The largest d is a size, without its sign."], "caution": "The crystal's structure or ground state is in some doubt; see the notes after the results.", "structure": {"cell": {"a": 8.378, "b": 8.583, "c": 5.889, "beta": 110.98}, "sites": [["La", "4b", 0, 0.2485, 0], ["Ga", "2a", 0.0628, 0, 0.4199], ["Ga", "2a", 0.6527, 0, 0.413], ["Se", "2a", 0.2163, 0, 0.8639], ["Se", "2a", 0.7129, 0, 0.8549], ["Se", "4b", 0.3564, 0.2606, 0.4234]], "relaxed_in": "r²SCAN+rVV10", "starting_structure": "a calculated one from the Alexandria database"}, "values": {"powder_d_pm_per_V": 37.0, "largest_d_with_pump_and_harmonic_polarised_alike_pm_per_V": 54.5, "light_polarised_for_that_d": "at θ = 3° from z and φ = 180° from x", "d_pm_per_V": {"d33": -54.1, "d32": 44.9, "d31": 24.9, "d12": 9.11, "d11": 6.3, "d13": 4.71}, "refractive_indices_for_light_polarised": {"at θ = 3° from z and φ = 0° from x": 3.248, "at θ = 87° from z and φ = 180° from x": 3.342, "along b": 3.586}, "miller_ratio_pm_per_V": 0.032}, "ground_state": {"method": "r²SCAN+rVV10", "program": "dft", "energy_above_hull_meV_per_atom": 31, "magnetic_order": "none"}, "notes_on_the_results": {"notes": ["Miller's ratio is the powder's d over the cube of the mean linear susceptibility. The run bounds its own numerical error at 0.10 pm/V in an entry of d.", "The remaining notes are on the crystal's structure and ground state.", "At its size, the gap in r²SCAN+rVV10 is typically 20 to 40% too narrow, by our tests, and can be under half the real one."]}, "run_times": {"this_property": ["r²SCAN DFPT Raman tensors and χ⁽²⁾ with their ground state (8 atoms, 4×4×4 k-mesh, 7×7×7 k-mesh for the density and further k-points of its own for the field's response): 6.6 min on 16 vCPUs (AMD EPYC)."]}}